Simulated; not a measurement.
{"formula": "MgZr4SnC2", "space_group": "P-6m2", "property": "optical response and colour of a metal", "method": {"name": "r²SCAN", "program": "dft", "known_error": "In our tests on 21 metals, its reflectance near 633 nm missed the measured one by 4 percentage points in the median, but by 19 to 28 in copper, TiN and AuAl₂, and in an earlier test by 38 in VN."}, "notes": ["The spectrum is that of independent particles, without local fields or spin–orbit coupling. The free electrons' damping isn't calculated, but taken as 0.1 eV. The transitions between bands are smeared by 0.1 eV, and their lifetimes, which would smooth peaks and dips, are left out.", "A reflectance is a flat surface's at normal incidence, and the colour is that of its mirror reflection in daylight. They and ε are means over polarisations. The film is free-standing and has that mean ε, and the sunlight is AM1.5G. The sphere is far smaller than the wavelength, and a value for a range is a mean over photon energy.", "The lowest plasmon is taken as the first energy at which ε₁ rises through zero with an ε₂ under 2, or under 5 if that zero is sharp. The strongest peak of energy loss can lie far higher. Over 8 eV ε₁ often grazes zero, so the plasmon can be many eV wide, and another zero could have counted. Its energy hasn't been tested against measurement."], "structure": {"cell": {"a": 3.358, "c": 15.267}, "sites": [["Mg", "1a", 0, 0, 0], ["Zr", "2g", 0, 0, 0.3405], ["Zr", "2h", "1/3", "2/3", 0.1777], ["Sn", "1d", "1/3", "2/3", 0.5], ["C", "2i", "2/3", "1/3", 0.2585]], "relaxed_in": "r²SCAN", "starting_structure": "a calculated one from the Open Quantum Materials Database"}, "values": {"unscreened_plasma_energy_of_free_electrons_eV": 3.57, "least_unscreened_plasma_energy_over_polarisations_eV": 1.61, "polarisation_of_plasmon_and_onset": "across c", "lowest_plasmon_eV": 15.97, "interband_onset_eV": null, "reflectance_percent": {"450 nm": 40, "550 nm": 45, "633 nm": 50, "650 nm": 52}, "permittivity_at_633_nm": {"ε1": -1.2, "ε2": 14}, "interband_ε2": {"0.5 eV": 63, "0.75 eV": 35, "1 eV": 24, "1.25 eV": 23, "1.5 eV": 18, "2 eV": 13, "3 eV": 11, "5 eV": 11}, "plasmonic_quality_−ε1/ε2_at_633_nm": 0.09, "colour_CIELAB": {"L*": 73, "a*": 1, "b*": 5, "C*": 5}, "sunlight_absorbed_by_an_opaque_piece_percent": 47, "daylight_through_a_10_nm_film_percent": 33, "width_of_hyperbolic_range_eV": 0.0, "absorption_of_a_small_sphere_in_water_um2_per_um3": {"400 to 700 nm": 18, "700 to 1350 nm": 6.2}, "mean_interband_ε2_from_800_to_2500_nm": 30}, "ground_state": {"method": "r²SCAN", "program": "dft", "energy_above_hull_meV_per_atom": 45, "magnetic_order": "none"}, "notes_on_the_results": {"notes": ["The free electrons' plasma energy is 3.57 eV (4.2 across c and 1.6 along c). The plasmon is given for light polarised across c, where the crystal conducts best. That polarisation's ε₁ first rises through zero at 1.56 eV, but with an ε₂ of 17 that is too damped to count as a plasmon. The lowest zero that is sharp, or has little loss, is the plasmon at 15.97 eV.", "Up to 8 eV, the mean ε₂ of the transitions between bands has a local peak of 7.7 at 6.6 eV. For light polarised across c, the ε₂ of the transitions between bands is already over 1 at 0.3 eV, the lowest energy that is looked at, so no onset is given. A clear window, in which it stays under 1 just above the plasmon, is looked for only where the plasmon lies under 5 eV.", "At 633 nm, by axis, ε is −3.8 + 14i across c and 4.0 + 12i along c. Depending on the polarisation, it reflects 54% across c and 41% along c, a contrast of 13 points.", "The absorption of a small sphere of it in water has no strong, clear peak between 0.5 and 5 eV, but rises to 49 μm² per μm³ by 5 eV. The sphere's plasmon needs ε₁ near −3.5 and a small ε₂.", "From 0.84 eV to 1.55 eV, ε₁ is negative for one polarisation and positive for another, and that is the widest of several such stretches. But to count as hyperbolic it has to be larger in size than ε₂ in both, and no such range is 0.05 eV wide. Within that stretch it comes nearest at 0.99 eV, where ε is −9.1 + 28i across c and 6.6 + 20i along c."]}, "run_times": {"this_property": ["r²SCAN single point with independent-particle optics (8 atoms, 507 k-points, 105 bands, k·p interpolation between the k-points): 65 s on 4 vCPUs (AMD EPYC)."]}}